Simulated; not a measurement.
{"formula": "SiO2", "space_group": "C2/c", "property": "Seebeck coefficient against doping and temperature", "of": {"carriers": "electrons"}, "method": {"name": "Boltzmann equation at a constant relaxation time, on r²SCAN's bands with spin–orbit coupling", "program": "The DFT code and BoltzTraP2 26.3.1"}, "notes": ["BoltzTraP2 interpolated the bands from 160 k-points that symmetry leaves distinct, and misses further points near the edges by about 3 meV.", "Each mass is that of one parabolic band with as many electrons and the same conductivity or Seebeck coefficient.", "The values without an axis are for grains of all orientations side by side. In so low a symmetry the axes are the conductivity's principal ones, which are found anew at each doping and temperature.", "While one sign of carrier conducts, the coefficient depends on how the relaxation time changes with energy, and not on its length. The second set of values has scattering in proportion to the density of states, which in doped crystals missed measurements by more, nearly always falling short, and sometimes had the wrong sign.", "The highest power factor is sought among the dopings of 10¹⁷ to 10²¹ per cm³ that give the coefficient the carriers' own sign, and leave the Fermi level within 0.5 eV of the gap.", "Doping only moves the Fermi level in the static crystal's bands, which is crude at 10²¹ per cm³. Phonon drag and polarons are left out, and whether the crystal can be so doped or so heated isn't calculated.", "The remaining notes are on the crystal's structure and ground state.", "The gap in r²SCAN is typically 20 to 30% too narrow, by our tests."], "caution": "Some of these results are doubtful; see the notes after them.", "structure": {"cell": {"a": 13.786, "b": 4.867, "c": 8.708, "beta": 128.84}, "sites": [["Si", "4e", 0, 0.0317, 0.25], ["Si", "8f", 0.1666, 0.2518, 0.1533], ["O", "8f", 0.0638, 0.2249, 0.1853], ["O", "8f", 0.1059, 0.1607, 0.9315], ["O", "8f", 0.2121, 0.4331, 0.6867]], "relaxed_in": "r²SCAN", "starting_structure": "a measured one from the Crystallography Open Database"}, "values": {"net_doping_per_cm3": [1e+18, 1e+19, 1e+20, 1e+21], "seebeck_coefficient_microvolt_per_K": {"300 K": [-404, -213, -69, null], "600 K": [-494, -299, -124, null], "900 K": [-548, -351, -166, null]}, "seebeck_coefficient_with_scattering_by_density_of_states_microvolt_per_K": {"300 K": [-355, -171, -47, null], "600 K": [-447, -253, -90, null], "900 K": [-500, -304, -126, null]}, "seebeck_coefficient_by_axis_microvolt_per_K": {"best conducting": {"300 K": [-405, -214, -69, null], "600 K": [-495, -299, -124, null], "900 K": [-548, -351, -166, null]}, "second": {"300 K": [-404, -213, -69, null], "600 K": [-495, -299, -125, null], "900 K": [-548, -351, -167, null]}, "third": {"300 K": [-403, -212, -69, null], "600 K": [-494, -298, -124, null], "900 K": [-547, -350, -166, null]}}, "conductivity_over_relaxation_time_1e18_per_ohm_m_s": {"300 K": [0.056, 0.55, 5.4, null], "600 K": [0.055, 0.55, 5.4, null], "900 K": [0.054, 0.54, 5.3, null]}, "conductivity_over_relaxation_time_by_axis_1e18_per_ohm_m_s": {"best conducting": {"300 K": [0.056, 0.56, 5.5, null], "600 K": [0.055, 0.55, 5.5, null], "900 K": [0.055, 0.55, 5.4, null]}, "second": {"300 K": [0.056, 0.55, 5.4, null], "600 K": [0.055, 0.54, 5.3, null], "900 K": [0.054, 0.54, 5.3, null]}, "third": {"300 K": [0.055, 0.55, 5.3, null], "600 K": [0.054, 0.54, 5.3, null], "900 K": [0.053, 0.53, 5.2, null]}}, "fermi_level_above_the_conduction_band_bottom_eV": {"300 K": [-0.06, 0.01, 0.15, null], "600 K": [-0.17, -0.04, 0.14, null], "900 K": [-0.3, -0.12, 0.11, null]}, "conductivity_mass_in_electron_masses": {"300 K": [0.51, 0.51, 0.52, null], "600 K": [0.52, 0.52, 0.53, null], "900 K": [0.52, 0.53, 0.53, null]}, "seebeck_mass_in_electron_masses": {"300 K": [0.5, 0.5, 0.51, null], "600 K": [0.5, 0.5, 0.51, null], "900 K": [0.51, 0.51, 0.51, null]}, "highest_power_factor_over_relaxation_time_1e10_W_per_m_K2_s": {"300 K": 3.0, "600 K": 8.3, "900 K": 15}, "doping_at_that_power_factor_per_cm3": {"300 K": 3e+19, "600 K": 9e+19, "900 K": 2e+20}, "seebeck_coefficient_at_that_power_factor_microvolt_per_K": {"300 K": -128, "600 K": -132, "900 K": -135}, "gap_of_these_bands_eV": 6.59}, "ground_state": {"method": "r²SCAN", "program": "dft", "energy_above_hull_meV_per_atom": 0, "magnetic_order": "none"}, "notes_on_the_results": {"notes": ["The bands have a gap of 6.59 eV, against a gap of 6.59 eV without spin–orbit coupling.", "Within 0.3 eV of their bottom, the conduction bands have minima at Γ (one valley).", "A null Seebeck coefficient at one doping is where the Fermi level would lie over 0.5 eV beyond the gap, which wasn't calculated."], "on_the_method": {"known_error": "In our only tests with gaps over 1 eV in r²SCAN, on three oxides and TiCoSb, whose gaps reach 2.2 eV, it fell short of all 14 measured coefficients, typically by a third."}}, "run_times": {"this_property": ["r²SCAN+SOC single point with band energies, 3 runs (18 atoms, 45 k-points): from 7 s (bands at 14 k-points) to 32 s (bands at 129 k-points) on 16 vCPUs (AMD EPYC), summing to 58 s.", "BoltzTraP2, band interpolation and Boltzmann transport (18 atoms, 10 bands, 160 irreducible k-points): 6 s on 4 vCPUs (Intel Xeon).", "BoltzTraP2, band interpolation and search for valleys (18 atoms, 10 bands, 160 irreducible k-points): 4 s on 4 vCPUs (Intel Xeon).", "Together these used 16 vCPU-minutes."]}}